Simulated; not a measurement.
{"formula": "Rb3Mo10O30", "space_group": "C2/m", "property": "orbital make-up of the electronic states", "method": {"name": "r²SCAN+U (U = 2.7 eV on Mo), with Löwdin's projections of the states", "program": "our DFT code", "known_error": "In our tests on eleven compounds of Cr to Ni, VASP's U, which acts on other orbitals than our DFT code's, gave the d states 1 to 9 points more of the valence edge, in one made the lowest empty state another band's, and moved the d states' centre up by up to 0.4 eV and the anion's p down by up to 0.6 in the five where those were compared, while another choice of orbitals often changes a share by 10 to 60% of itself."}, "notes": ["Our DFT code projects the states on free atoms' orbitals, made orthogonal by Löwdin's method, and our own script averages over energy, so counts and shares are approximate.", "A shell's centre is the mean energy of the middle 80% of its filled states, over all its element's atoms, and its marks are the means around their 10% and 90% points. Its count includes its share of the bonds, so a formally empty shell has one too.", "What a shell has below the lowest energy that is counted, as in the 2s bands of N, O and F, is left out, so its count can be short.", "Energies are from the Fermi level, and states are counted down to −12 eV, or −17 for Rb 4p. A shell may have gaps between its marks, so its centre is a mean and needn't be a level. Weight in a distant band can pull a mark far out, and the centre too.", "The U lowers the filled states of the shell that it acts on and raises the empty ones, so these figures depend on its size.", "Densities of states are of both spins, and are converged to about 5%, except beside narrow peaks and in dips. Those at the Fermi level are averaged over about 0.1 eV, so beside a steep edge they take in its tail.", "The empty d shell of Rb isn't projected on, though those of Ca, Sr and Ba are. So the other atoms' figures take in part of that weight, and can read up to about a fifth higher than they would beside one of those three.", "The rest of the states lies in shells that aren't named, such as most elements' outer s, or in no orbital, as between the atoms. Most metals' empty p shells aren't projected on, so their neighbours' counts and shares take in part of that weight.", "These states are calculated without spin–orbit coupling, which would split Rb 4p.", "The remaining notes are on the crystal's structure and ground state.", "r²SCAN+U can choose the wrong magnetic order, or give one to a crystal that really has none."], "caution": "The crystal's structure or ground state is in some doubt; see the notes after the results.", "structure": {"cell": {"a": 18.964, "b": 7.554, "c": 10.252, "beta": 120.13}, "sites": [["Rb", "2a", 0, 0, 0], ["Rb", "4i", 0.3196, 0, 0.7792], ["Mo", "4i", 0.2768, 0, 0.3265], ["Mo", "8j", 0.0769, 0.2434, 0.4583], ["Mo", "8j", 0.1395, 0.2507, 0.844], ["O", "4e", 0.25, 0.25, 0], ["O", "4i", 0.0765, 0, 0.492], ["O", "4i", 0.1423, 0, 0.8267], ["O", "4i", 0.1855, 0, 0.1621], ["O", "4i", 0.2524, 0, 0.4657], ["O", "4i", 0.3436, 0, 0.189], ["O", "4i", 0.4118, 0, 0.5079], ["O", "8j", 0.0399, 0.2571, 0.6447], ["O", "8j", 0.0917, 0.2801, 0.9435], ["O", "8j", 0.095, 0.237, 0.313], ["O", "8j", 0.1832, 0.2589, 0.6596]], "relaxed_in": "r²SCAN+U (U = 2.7 eV on Mo)", "starting_structure": "a calculated one from the Materials Project"}, "values": {"filled_shells": {"Rb 4p": {"electrons_per_atom": 6.0, "centre_eV": -10.49, "lower_mark_eV": -10.5, "upper_mark_eV": -10.4}, "Mo 4d": {"electrons_per_atom": 3.4, "centre_eV": -6.13, "lower_mark_eV": -7.8, "upper_mark_eV": -3.4}, "O 2p": {"electrons_per_atom": 4.7, "centre_eV": -4.72, "lower_mark_eV": -7.2, "upper_mark_eV": -2.9}}, "states_at_the_fermi_level_per_eV_per_atom": 0.013, "mean_states_per_eV_per_atom_in_ranges_from_the_fermi_level": {"−1.5 to 0 eV": 0.047, "−0.3 to 0 eV": 0.013, "0 to 0.3 eV": 0.075, "0 to 1.5 eV": 0.25}, "shares_at_the_fermi_level_percent": {"Mo 4d": 63, "O 2p": 34, "the rest": 3}, "states_at_the_fermi_level_per_eV_per_atom_of_its_element": {"Mo 4d": 0.036, "O 2p": 0.007}}, "ground_state": {"method": "r²SCAN+U", "program": "our DFT code", "energy_above_hull_meV_per_atom": 3, "magnetic_order": "ferromagnetic"}, "notes_on_the_results": {"notes": ["Within 1.5 eV of the Fermi level the density of states, per eV and atom and averaged over about 0.1 eV, is highest (0.59) at +1.15 eV. Unaveraged, it is under 0.002, as in a gap or a very light band, from about −2.08 to −1.42 eV.", "The remaining notes are on the crystal's structure and ground state.", "The electrons with a U may settle in several states, and this is the lowest that a search found in this cell.", "The crystal comes out as a metal with its U, which suits insulators: a U favours moments, and an order of charges or orbitals that would open a gap can be missed."]}, "run_times": {"this_property": ["Our DFT code, r²SCAN+U single point with density of states (43 atoms, 100 k-points, 800-point k-mesh for the density of states, spin-polarised): 9.0 min on 16 vCPUs (AMD EPYC)."]}}